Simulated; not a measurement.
{"formula": "La2CeCuS5", "space_group": "Cmc2_1", "property": "plasma frequency and Fermi velocity", "method": {"name": "r²SCAN", "program": "The DFT code and BoltzTraP2 26.3.1", "known_error": "In our tests on 28 metals, its plasma frequencies missed the measured ones by 13% in the median and were mostly too high, most of all in the magnets Fe and FeSn, at 1.7 and 2.6 times the measured."}, "notes": ["BoltzTraP2 interpolated the bands from 642 irreducible k-points. The sums over the Fermi surface are at 300 K, without spin–orbit coupling. The plasma frequency is Drude's, unscreened. All electrons are taken to have one mean free path λ, which isn't calculated. Correlations that make electrons heavier are left out.", "These are the figures of the magnetic order that is given, and can change much with that order.", "Where Ce's 4f states lie at the Fermi level, their correlation can make the real velocity and plasma frequency far lower.", "The remaining notes are on the crystal's structure and ground state.", "r²SCAN leaves the 4f electron of trivalent Ce at the Fermi level, which can make an insulator a metal. A partly filled 4f shell has several states in r²SCAN, and a calculation can end in one that is up to 0.1 eV per atom above the lowest.", "r²SCAN can give a metal moments that are too large, or that the real one lacks, and can choose the wrong order."], "caution": "The crystal's structure or ground state is in some doubt; see the notes after the results.", "structure": {"cell": {"a": 4.012, "b": 16.764, "c": 12.24}, "sites": [["La", "4a", 0, 0.1123, 0], ["La", "4a", 0, 0.1203, 0.3448], ["Ce", "4a", 0, 0.1765, 0.6635], ["Cu", "4a", 0, 0.4537, 0.2733], ["S", "4a", 0, 0.0121, 0.6875], ["S", "4a", 0, 0.2972, 0.0007], ["S", "4a", 0, 0.3192, 0.3292], ["S", "4a", 0, 0.3442, 0.6723], ["S", "4a", 0, 0.4904, 0.9428]], "relaxed_in": "r²SCAN", "starting_structure": "a calculated one from the Alexandria database"}, "values": {"plasma_frequency_eV": 0.91, "rms_fermi_velocity_1e5_m_per_s": 1.41, "resistivity_times_mean_free_path_1e-16_ohm_m2": 190, "lowest_plasma_frequency_eV": 0.68, "highest_plasma_frequency_eV": 1.02, "resistivity_times_mean_free_path_along_best_axis_1e-16_ohm_m2": 132, "resistivity_times_mean_free_path_along_worst_axis_1e-16_ohm_m2": 339, "spin_polarisation_of_current_percent": 0}, "ground_state": {"method": "r²SCAN", "program": "dft", "energy_above_hull_meV_per_atom": 27, "magnetic_order": "ferromagnetic", "kind_of_order_is_decided_in_this_method": false}, "notes_on_the_results": {"notes": ["The plasma frequency is 1.02 eV along a, 1.01 along c and 0.68 along b, with a root mean square of 0.91.", "The resistivity times λ is 132 × 10⁻¹⁶ Ω m² along a, 189 along c and 339 along b, with a harmonic mean of 190.", "The mean plasma frequency is 0.65 eV for the majority spin and 0.65 eV for the minority spin, which add in squares. In these sums the two spins have 0.34 and 0.02 states per eV and atom, with root-mean-square velocities of 1.03 and 4.15 × 10⁵ m/s. With one relaxation time, the current's spin polarisation is 0%.", "The remaining notes are on the crystal's structure and ground state.", "The magnetic order is undecided, since the states that were compared may fill their orbitals differently."]}, "run_times": {"this_property": ["r²SCAN single point with band energies, 13 runs (18 atoms, 240 k-points, spin-polarised): from 4.3 min (bands at 48 k-points) to 13 min (bands at 321 k-points) on 16 vCPUs, summing to 1.9 h.", "BoltzTraP2, band interpolation and Boltzmann transport, 4 runs (18 atoms, 9 bands): from 2 s (48 irreducible k-points) to 6 s (642 irreducible k-points) on 4 vCPUs, summing to 13 s.", "Together these used 30 vCPU-hours."]}}